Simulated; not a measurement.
{"material": "amorphous La₀.₈Si₀.₂O₀.₉₇N₀.₄₂ on 4H-SiC", "family": "amorphous insulators on GaN and silicon carbide", "design": {"channel": "4H-SiC", "host": "La", "guest": "Si", "share": 0.2, "nitrogen": 0.3}, "what": "one periodic stack of amorphous La₀.₈Si₀.₂O₀.₉₇N₀.₄₂ and 4H-SiC(0001), with two interfaces", "formula": "La32C120H24N20O46Si128", "method": "Quenched from the melt with the learned potential PET-MAD, and partly relaxed in r²SCAN with the channel's inner planes held. The barriers use this stack's line-up, HSE06 edges for the channel, and dielectric-dependent PBE0 edges for the vibrating glass. The channel is two mirrored halves, whose backs are capped with hydrogen and face each other across a gap.", "check_against_measurements": {"summary": "Barriers for holes were compared with 18 photoemission values from three groups, mostly of simple oxides on GaN. A change of insulator within one group's values was 0.63 eV off, against 1.03 eV for predicting no change, but among the metal oxides alone it was hardly better than predicting no change. Barriers for electrons failed the same check (1.6 eV off, no better than no change), and oxynitrides, the interface's own dipole and the other properties are unchecked.", "properties": {"barrier for holes": {"bar": "missed, with an error in a change of 0.63 eV, where 0.5 was allowed and predicting no change gives 1.03", "least_change_taken_as_resolved": "0.65 eV"}}, "failed": {"barrier for electrons": "an error in a change of 1.63 eV, against a bar of 0.50 and 1.60 for predicting no change"}}, "known_limit": "Against 12 measured cases on GaN and SiC, ten of this method's conduction edges were within about 0.8 eV, as often high as low. MgO's was about 3 eV too low, and that of an oxide of Al and Ti 1.5 eV too high. So a change in the barrier for electrons between insulators was no better than predicting none.", "caveats": ["By our own rule, a cell is partly crystallised if its cations' strongest Bragg peak is over half a perfect crystal's. Glassy ones have 0.15 to 0.4 of it, and some lie between.", "The hybrid's gaps of these glasses can miss those of real films by about 2 eV either way. Silica's is 9.9 eV against a measured 8.9 (Afanas'ev and Stesmans, 2000), and MgO's barriers on GaN are 2.3 eV for holes and 0.1 for electrons, against a measured 1.2 and 2.8 (Supardan and colleagues, 2019)."], "quench_ps": 13.8, "partly_crystallised": false, "strongest_bragg_peak_of_the_cations": 0.183, "barriers_ev": {"electrons": 0.099, "holes": 0.487}, "r2scan_gap_at_one_k_point_ev": 0.992, "largest_force_left_ev_angstrom": 0.243, "structure_from_learned_potential": {"lattice_angstrom": [[9.228, 5.328, 0.0], [-9.228, 5.328, 0.0], [0.0, 0.0, 47.705]], "sites_fractional": [["Si", 0.0006, 0.499, 0.5745], ["Si", 0.1692, 0.8296, 0.5745], ["Si", 0.998, 0.9957, 0.5748], ["Si", 0.167, 0.334, 0.5736], ["Si", 0.3343, 0.6676, 0.5687], ["Si", 0.329, 0.162, 0.5746], ["Si", 0.4983, 0.5046, 0.5778], ["Si", 0.6661, 0.8409, 0.5765], ["Si", 0.496, 0.9989, 0.5725], ["Si", 0.6678, 0.3311, 0.5774], ["Si", 0.8309, 0.6649, 0.5761], ["Si", 0.8387, 0.1678, 0.5751], ["C", 0.1646, 0.6644, 0.56], ["C", 0.3309, 0.9984, 0.5599], ["C", 0.1645, 0.1652, 0.5615], ["C", 0.3341, 0.4991, 0.5605], ["C", 0.4999, 0.8356, 0.5601], ["C", 0.4994, 0.3342, 0.5636], ["C", 0.6658, 0.6695, 0.563], ["C", 0.8352, 0.0009, 0.5614], ["C", 0.6678, 0.165, 0.5623], ["C", 0.8325, 0.4988, 0.5624], ["C", 0.0003, 0.8299, 0.5621], ["C", 0.0008, 0.3342, 0.5609], ["Si", 0.1659, 0.6663, 0.5208], ["Si", 0.3327, 1.0, 0.5211], ["Si", 0.1661, 0.1662, 0.5219], ["Si", 0.334, 0.4997, 0.5211], ["Si", 0.5005, 0.8339, 0.5209], ["Si", 0.5004, 0.3341, 0.523], ["Si", 0.6666, 0.6669, 0.5229], ["Si", 0.8336, 1.0, 0.522], ["Si", 0.6671, 0.1669, 0.5222], ["Si", 0.8326, 0.4997, 0.5224], ["Si", 0.9997, 0.8326, 0.5222], ["Si", 0.9997, 0.3332, 0.5216], ["C", 0.1667, 0.5, 0.5086], ["C", 0.3333, 0.8333, 0.5086], ["C", 0.1667, 1.0, 0.5086], ["C", 0.3333, 0.3333, 0.5086], ["C", 0.5, 0.6667, 0.5086], ["C", 0.5, 0.1667, 0.5086], ["C", 0.6667, 0.5, 0.5086], ["C", 0.8333, 0.8333, 0.5086], ["C", 0.6667, 1.0, 0.5086], ["C", 0.8333, 0.3333, 0.5086], ["C", 0.0, 0.6667, 0.5086], ["C", 0.0, 0.1667, 0.5086], ["Si", 0.1667, 0.5, 0.4689], ["Si", 0.3333, 0.8333, 0.4689], ["Si", 0.1667, 1.0, 0.4689], ["Si", 0.3333, 0.3333, 0.4689], ["Si", 0.5, 0.6667, 0.4689], ["Si", 0.5, 0.1667, 0.4689], ["Si", 0.6667, 0.5, 0.4689], ["Si", 0.8333, 0.8333, 0.4689], ["Si", 0.6667, 1.0, 0.4689], ["Si", 0.8333, 0.3333, 0.4689], ["Si", 0.0, 0.6667, 0.4689], ["Si", 0.0, 0.1667, 0.4689], ["C", 0.1667, 0.6667, 0.4557], ["C", 0.3333, 0.0, 0.4557], ["C", 0.1667, 0.1667, 0.4557], ["C", 0.3333, 0.5, 0.4557], ["C", 0.5, 0.8333, 0.4557], ["C", 0.5, 0.3333, 0.4557], ["C", 0.6667, 0.6667, 0.4557], ["C", 0.8333, 0.0, 0.4557], ["C", 0.6667, 0.1667, 0.4557], ["C", 0.8333, 0.5, 0.4557], ["C", 0.0, 0.8333, 0.4557], ["C", 0.0, 0.3333, 0.4557], ["Si", 0.1667, 0.6667, 0.4161], ["Si", 0.3333, 0.0, 0.4161], ["Si", 0.1667, 0.1667, 0.4161], ["Si", 0.3333, 0.5, 0.4161], ["Si", 0.5, 0.8333, 0.4161], ["Si", 0.5, 0.3333, 0.4161], ["Si", 0.6667, 0.6667, 0.4161], ["Si", 0.8333, 0.0, 0.4161], ["Si", 0.6667, 0.1667, 0.4161], ["Si", 0.8333, 0.5, 0.4161], ["Si", 0.0, 0.8333, 0.4161], ["Si", 0.0, 0.3333, 0.4161], ["C", 1.0, 0.5, 0.403], ["C", 0.1667, 0.8333, 0.403], ["C", 0.0, 0.0, 0.403], ["C", 0.1667, 0.3333, 0.403], ["C", 0.3333, 0.6667, 0.403], ["C", 0.3333, 0.1667, 0.403], ["C", 0.5, 0.5, 0.403], ["C", 0.6667, 0.8333, 0.403], ["C", 0.5, 1.0, 0.403], ["C", 0.6667, 0.3333, 0.403], ["C", 0.8333, 0.6667, 0.403], ["C", 0.8333, 0.1667, 0.403], ["Si", 1.0, 0.5, 0.3633], ["Si", 0.1667, 0.8333, 0.3633], ["Si", 0.0, 0.0, 0.3633], ["Si", 0.1667, 0.3333, 0.3633], ["Si", 0.3333, 0.6667, 0.3633], ["Si", 0.3333, 0.1667, 0.3633], ["Si", 0.5, 0.5, 0.3633], ["Si", 0.6667, 0.8333, 0.3633], ["Si", 0.5, 1.0, 0.3633], ["Si", 0.6667, 0.3333, 0.3633], ["Si", 0.8333, 0.6667, 0.3633], ["Si", 0.8333, 0.1667, 0.3633], ["C", 0.1667, 0.6667, 0.3501], ["C", 0.3333, 0.0, 0.3501], ["C", 0.1667, 0.1667, 0.3501], ["C", 0.3333, 0.5, 0.3501], ["C", 0.5, 0.8333, 0.3501], ["C", 0.5, 0.3333, 0.3501], ["C", 0.6667, 0.6667, 0.3501], ["C", 0.8333, 0.0, 0.3501], ["C", 0.6667, 0.1667, 0.3501], ["C", 0.8333, 0.5, 0.3501], ["C", 0.0, 0.8333, 0.3501], ["C", 0.0, 0.3333, 0.3501], ["H", 0.1667, 0.6667, 0.3277], ["H", 0.3333, 0.0, 0.3277], ["H", 0.1667, 0.1667, 0.3277], ["H", 0.3333, 0.5, 0.3277], ["H", 0.5, 0.8333, 0.3277], ["H", 0.5, 0.3333, 0.3277], ["H", 0.6667, 0.6667, 0.3277], ["H", 0.8333, 0.0, 0.3277], ["H", 0.6667, 0.1667, 0.3277], ["H", 0.8333, 0.5, 0.3277], ["H", 0.0, 0.8333, 0.3277], ["H", 0.0, 0.3333, 0.3277], ["Si", 0.0064, 0.4947, 0.9987], ["Si", 0.1603, 0.8286, 0.9978], ["Si", 0.9993, 0.0036, 0.9973], ["Si", 0.1875, 0.3374, 0.998], ["Si", 0.3346, 0.6722, 0.9999], ["Si", 0.3373, 0.1661, 0.9996], ["Si", 0.5013, 0.5048, 0.0051], ["Si", 0.6636, 0.8332, 0.0005], ["Si", 0.4994, 0.0004, 0.0008], ["Si", 0.6706, 0.3382, 0.9979], ["Si", 0.8328, 0.671, 0.9991], ["Si", 0.8298, 0.1633, 0.998], ["C", 0.166, 0.6657, 0.0124], ["C", 0.3307, 0.9967, 0.0124], ["C", 0.1713, 0.1661, 0.0127], ["C", 0.3362, 0.508, 0.0143], ["C", 0.499, 0.8354, 0.0144], ["C", 0.5029, 0.3352, 0.0129], ["C", 0.6698, 0.6699, 0.0142], ["C", 0.8317, 1.0, 0.0127], ["C", 0.6663, 0.1701, 0.0121], ["C", 0.8378, 0.5023, 0.0113], ["C", 0.9988, 0.8352, 0.0122], ["C", 0.0053, 0.3282, 0.0113], ["Si", 0.1663, 0.6666, 0.0523], ["Si", 0.332, 0.9988, 0.0524], ["Si", 0.1668, 0.1661, 0.0521], ["Si", 0.3331, 0.5014, 0.0534], ["Si", 0.4997, 0.8338, 0.0532], ["Si", 0.5005, 0.3334, 0.053], ["Si", 0.6677, 0.6676, 0.0535], ["Si", 0.8336, 0.0006, 0.0522], ["Si", 0.667, 0.1676, 0.0523], ["Si", 0.8345, 0.5004, 0.0519], ["Si", 0.9999, 0.834, 0.052], ["Si", 0.0012, 0.3318, 0.0516], ["C", 0.1667, 0.5, 0.0659], ["C", 0.3333, 0.8333, 0.0659], ["C", 0.1667, 1.0, 0.0659], ["C", 0.3333, 0.3333, 0.0659], ["C", 0.5, 0.6667, 0.0659], ["C", 0.5, 0.1667, 0.0659], ["C", 0.6667, 0.5, 0.0659], ["C", 0.8333, 0.8333, 0.0659], ["C", 0.6667, 1.0, 0.0659], ["C", 0.8333, 0.3333, 0.0659], ["C", 0.0, 0.6667, 0.0659], ["C", 0.0, 0.1667, 0.0659], ["Si", 0.1667, 0.5, 0.1056], ["Si", 0.3333, 0.8333, 0.1056], ["Si", 0.1667, 1.0, 0.1056], ["Si", 0.3333, 0.3333, 0.1056], ["Si", 0.5, 0.6667, 0.1056], ["Si", 0.5, 0.1667, 0.1056], ["Si", 0.6667, 0.5, 0.1056], ["Si", 0.8333, 0.8333, 0.1056], ["Si", 0.6667, 1.0, 0.1056], ["Si", 0.8333, 0.3333, 0.1056], ["Si", 0.0, 0.6667, 0.1056], ["Si", 0.0, 0.1667, 0.1056], ["C", 0.1667, 0.6667, 0.1188], ["C", 0.3333, 0.0, 0.1188], ["C", 0.1667, 0.1667, 0.1188], ["C", 0.3333, 0.5, 0.1188], ["C", 0.5, 0.8333, 0.1188], ["C", 0.5, 0.3333, 0.1188], ["C", 0.6667, 0.6667, 0.1188], ["C", 0.8333, 0.0, 0.1188], ["C", 0.6667, 0.1667, 0.1188], ["C", 0.8333, 0.5, 0.1188], ["C", 0.0, 0.8333, 0.1188], ["C", 0.0, 0.3333, 0.1188], ["Si", 0.1667, 0.6667, 0.1583], ["Si", 0.3333, 0.0, 0.1583], ["Si", 0.1667, 0.1667, 0.1583], ["Si", 0.3333, 0.5, 0.1583], ["Si", 0.5, 0.8333, 0.1583], ["Si", 0.5, 0.3333, 0.1583], ["Si", 0.6667, 0.6667, 0.1583], ["Si", 0.8333, 0.0, 0.1583], ["Si", 0.6667, 0.1667, 0.1583], ["Si", 0.8333, 0.5, 0.1583], ["Si", 0.0, 0.8333, 0.1583], ["Si", 0.0, 0.3333, 0.1583], ["C", 1.0, 0.5, 0.1714], ["C", 0.1667, 0.8333, 0.1714], ["C", 0.0, 0.0, 0.1714], ["C", 0.1667, 0.3333, 0.1714], ["C", 0.3333, 0.6667, 0.1714], ["C", 0.3333, 0.1667, 0.1714], ["C", 0.5, 0.5, 0.1714], ["C", 0.6667, 0.8333, 0.1714], ["C", 0.5, 1.0, 0.1714], ["C", 0.6667, 0.3333, 0.1714], ["C", 0.8333, 0.6667, 0.1714], ["C", 0.8333, 0.1667, 0.1714], ["Si", 1.0, 0.5, 0.2111], ["Si", 0.1667, 0.8333, 0.2111], ["Si", 0.0, 0.0, 0.2111], ["Si", 0.1667, 0.3333, 0.2111], ["Si", 0.3333, 0.6667, 0.2111], ["Si", 0.3333, 0.1667, 0.2111], ["Si", 0.5, 0.5, 0.2111], ["Si", 0.6667, 0.8333, 0.2111], ["Si", 0.5, 1.0, 0.2111], ["Si", 0.6667, 0.3333, 0.2111], ["Si", 0.8333, 0.6667, 0.2111], ["Si", 0.8333, 0.1667, 0.2111], ["C", 0.1667, 0.6667, 0.2243], ["C", 0.3333, 0.0, 0.2243], ["C", 0.1667, 0.1667, 0.2243], ["C", 0.3333, 0.5, 0.2243], ["C", 0.5, 0.8333, 0.2243], ["C", 0.5, 0.3333, 0.2243], ["C", 0.6667, 0.6667, 0.2243], ["C", 0.8333, 0.0, 0.2243], ["C", 0.6667, 0.1667, 0.2243], ["C", 0.8333, 0.5, 0.2243], ["C", 0.0, 0.8333, 0.2243], ["C", 0.0, 0.3333, 0.2243], ["H", 0.1667, 0.6667, 0.2468], ["H", 0.3333, 0.0, 0.2468], ["H", 0.1667, 0.1667, 0.2468], ["H", 0.3333, 0.5, 0.2468], ["H", 0.5, 0.8333, 0.2468], ["H", 0.5, 0.3333, 0.2468], ["H", 0.6667, 0.6667, 0.2468], ["H", 0.8333, 0.0, 0.2468], ["H", 0.6667, 0.1667, 0.2468], ["H", 0.8333, 0.5, 0.2468], ["H", 0.0, 0.8333, 0.2468], ["H", 0.0, 0.3333, 0.2468], ["La", 0.9337, 0.1818, 0.8706], ["Si", 0.2703, 0.0781, 0.6834], ["O", 0.5934, 0.8408, 0.7927], ["N", 0.1924, 0.825, 0.6103], ["O", 0.742, 0.6848, 0.8002], ["La", 0.7141, 0.0983, 0.7767], ["O", 0.445, 0.689, 0.8476], ["O", 0.1461, 0.8186, 0.9638], ["O", 0.9915, 0.0749, 0.9045], ["La", 0.0259, 0.8364, 0.6418], ["O", 0.6698, 0.3502, 0.9632], ["O", 0.9464, 0.5667, 0.7908], ["N", 0.5393, 0.1414, 0.8716], ["Si", 0.6927, 0.5684, 0.8909], ["La", 0.8697, 0.8876, 0.7044], ["O", 0.8314, 0.6649, 0.6107], ["O", 0.8152, 0.031, 0.6696], ["O", 0.827, 0.6888, 0.6698], ["O", 0.959, 0.2883, 0.7796], ["Si", 0.3645, 0.1004, 0.8773], ["N", 0.2641, 0.9317, 0.8932], ["O", 0.8447, 0.0584, 0.7339], ["N", 0.3147, 0.1321, 0.6103], ["La", 0.0963, 0.5503, 0.7513], ["O", 0.7962, 0.295, 0.8383], ["O", 0.8137, 0.1609, 0.9638], ["O", 0.0155, 0.4829, 0.9646], ["O", 0.1012, 0.4018, 0.664], ["La", 0.3667, 0.8084, 0.813], ["La", 0.5042, 0.6041, 0.7722], ["La", 0.9919, 0.8141, 0.7895], ["La", 0.6314, 0.1716, 0.9236], ["O", 0.6555, 0.5442, 0.8566], ["La", 0.8065, 0.8671, 0.9309], ["O", 0.1412, 0.3683, 0.7272], ["La", 0.3497, 0.3946, 0.8662], ["N", 0.0946, 0.0278, 0.6769], ["O", 0.1742, 0.347, 0.6077], ["La", 0.6379, 0.3524, 0.7181], ["N", 0.0186, 0.8958, 0.7411], ["La", 0.895, 0.5579, 0.9362], ["N", 0.2712, 0.1151, 0.8485], ["La", 0.7128, 0.4563, 0.8157], ["O", 0.5532, 0.5819, 0.9029], ["O", 0.6987, 0.0229, 0.8494], ["La", 0.396, 0.1459, 0.7853], ["O", 0.3769, 0.2574, 0.6851], ["La", 0.0343, 0.2748, 0.9394], ["N", 0.1675, 0.7011, 0.8435], ["La", 0.3979, 0.8463, 0.7023], ["La", 0.6897, 0.8008, 0.8375], ["O", 0.9936, 0.9872, 0.6093], ["N", 0.1316, 0.274, 0.8362], ["O", 0.8553, 0.2764, 0.9075], ["N", 0.6339, 0.8147, 0.9657], ["La", 0.1877, 0.0151, 0.9354], ["La", 0.0389, 0.1731, 0.6414], ["Si", 0.4985, 0.8353, 0.9534], ["La", 0.6648, 0.081, 0.6396], ["O", 0.4716, 0.9918, 0.6075], ["O", 0.8592, 0.1801, 0.6094], ["La", 0.0687, 0.1754, 0.7594], ["La", 0.4838, 0.3183, 0.6377], ["O", 0.4982, 0.9831, 0.9658], ["O", 0.1565, 0.7492, 0.7154], ["Si", 0.6358, 0.1382, 0.8438], ["O", 0.2656, 0.5815, 0.7887], ["O", 0.3761, 0.6712, 0.7296], ["N", 0.9961, 0.0126, 0.962], ["La", 0.8533, 0.4731, 0.6444], ["O", 0.239, 0.8717, 0.7646], ["N", 0.5485, 0.0996, 0.8118], ["O", 0.2072, 0.4562, 0.8903], ["N", 0.8611, 0.71, 0.898], ["O", 0.2956, 0.0233, 0.7154], ["O", 0.4221, 0.6945, 0.6687], ["Si", 0.135, 0.1175, 0.829], ["N", 0.715, 0.2815, 0.6743], ["La", 0.6426, 0.713, 0.6412], ["O", 0.5183, 0.8675, 0.92], ["La", 0.0611, 0.4559, 0.8215], ["O", 0.6781, 0.4289, 0.9089], ["N", 0.1479, 0.0788, 0.7945], ["La", 0.469, 0.4119, 0.9427], ["O", 0.3464, 0.6943, 0.965], ["O", 0.506, 0.3955, 0.7901], ["N", 0.2472, 0.3588, 0.964], ["O", 0.021, 0.5093, 0.6086], ["La", 0.2531, 0.575, 0.6302], ["La", 0.3471, 0.4794, 0.7012], ["O", 0.8143, 0.6725, 0.9647], ["Si", 0.1665, 0.8839, 0.7345], ["N", 0.4825, 0.514, 0.6136], ["La", 0.3264, 0.7157, 0.8865], ["N", 0.6535, 0.8676, 0.6107], ["O", 0.578, 0.1645, 0.7495], ["O", 0.8767, 0.4235, 0.7263], ["N", 0.3377, 0.9988, 0.6588], ["O", 0.3675, 0.2234, 0.9015], ["La", 0.066, 0.8341, 0.8652], ["O", 0.969, 0.9689, 0.8376], ["La", 0.9044, 0.259, 0.701], ["Si", 0.327, 0.9877, 0.6227], ["O", 0.5438, 0.5183, 0.7277], ["O", 0.3657, 0.1714, 0.9656], ["N", 0.6745, 0.3227, 0.6131]]}, "structure_after_r2scan": {"lattice_angstrom": [[9.228, 5.328, 0.0], [-9.228, 5.328, 0.0], [0.0, 0.0, 47.705]], "sites_fractional": [["Si", 0.0006, 0.4974, 0.5749], ["Si", 0.1705, 0.8304, 0.575], ["Si", 0.9972, 0.9964, 0.5748], ["Si", 0.1648, 0.3318, 0.5738], ["Si", 0.3343, 0.6685, 0.5648], ["Si", 0.3273, 0.1608, 0.5748], ["Si", 0.4986, 0.5061, 0.5779], ["Si", 0.6663, 0.8412, 0.5769], ["Si", 0.4967, 0.0012, 0.5728], ["Si", 0.6667, 0.3314, 0.5777], ["Si", 0.8314, 0.6655, 0.576], ["Si", 0.8374, 0.1675, 0.5755], ["C", 0.1644, 0.6641, 0.5603], ["C", 0.3314, 0.9985, 0.56], ["C", 0.164, 0.165, 0.5614], ["C", 0.3328, 0.4996, 0.561], ["C", 0.5001, 0.8363, 0.5605], ["C", 0.4982, 0.3345, 0.5639], ["C", 0.666, 0.6699, 0.5631], ["C", 0.834, 0.0008, 0.5615], ["C", 0.6678, 0.1659, 0.5624], ["C", 0.8331, 0.499, 0.5627], ["C", 0.0011, 0.8307, 0.5624], ["C", 1.0, 0.3332, 0.561], ["Si", 0.1651, 0.6661, 0.5205], ["Si", 0.3326, 0.0002, 0.5213], ["Si", 0.1655, 0.1658, 0.5219], ["Si", 0.3335, 0.4991, 0.5208], ["Si", 0.5012, 0.8346, 0.5205], ["Si", 0.5005, 0.3341, 0.5232], ["Si", 0.6671, 0.6672, 0.5229], ["Si", 0.8337, 0.9999, 0.5222], ["Si", 0.6671, 0.1672, 0.5223], ["Si", 0.8325, 0.4991, 0.5226], ["Si", 0.0001, 0.833, 0.5224], ["Si", 0.999, 0.3325, 0.5218], ["C", 0.1667, 0.5, 0.5086], ["C", 0.3333, 0.8333, 0.5086], ["C", 0.1667, 1.0, 0.5086], ["C", 0.3333, 0.3333, 0.5086], ["C", 0.5, 0.6667, 0.5086], ["C", 0.5, 0.1667, 0.5086], ["C", 0.6667, 0.5, 0.5086], ["C", 0.8333, 0.8333, 0.5086], ["C", 0.6667, 1.0, 0.5086], ["C", 0.8333, 0.3333, 0.5086], ["C", 0.0, 0.6667, 0.5086], ["C", 0.0, 0.1667, 0.5086], ["Si", 0.1667, 0.5, 0.4689], ["Si", 0.3333, 0.8333, 0.4689], ["Si", 0.1667, 1.0, 0.4689], ["Si", 0.3333, 0.3333, 0.4689], ["Si", 0.5, 0.6667, 0.4689], ["Si", 0.5, 0.1667, 0.4689], ["Si", 0.6667, 0.5, 0.4689], ["Si", 0.8333, 0.8333, 0.4689], ["Si", 0.6667, 1.0, 0.4689], ["Si", 0.8333, 0.3333, 0.4689], ["Si", 0.0, 0.6667, 0.4689], ["Si", 0.0, 0.1667, 0.4689], ["C", 0.1667, 0.6667, 0.4557], ["C", 0.3333, 0.0, 0.4557], ["C", 0.1667, 0.1667, 0.4557], ["C", 0.3333, 0.5, 0.4557], ["C", 0.5, 0.8333, 0.4557], ["C", 0.5, 0.3333, 0.4557], ["C", 0.6667, 0.6667, 0.4557], ["C", 0.8333, 0.0, 0.4557], ["C", 0.6667, 0.1667, 0.4557], ["C", 0.8333, 0.5, 0.4557], ["C", 0.0, 0.8333, 0.4557], ["C", 0.0, 0.3333, 0.4557], ["Si", 0.1667, 0.6667, 0.4161], ["Si", 0.3333, 0.0, 0.4161], ["Si", 0.1667, 0.1667, 0.4161], ["Si", 0.3333, 0.5, 0.4161], ["Si", 0.5, 0.8333, 0.4161], ["Si", 0.5, 0.3333, 0.4161], ["Si", 0.6667, 0.6667, 0.4161], ["Si", 0.8333, 0.0, 0.4161], ["Si", 0.6667, 0.1667, 0.4161], ["Si", 0.8333, 0.5, 0.4161], ["Si", 0.0, 0.8333, 0.4161], ["Si", 0.0, 0.3333, 0.4161], ["C", 1.0, 0.5, 0.403], ["C", 0.1667, 0.8333, 0.403], ["C", 0.0, 0.0, 0.403], ["C", 0.1667, 0.3333, 0.403], ["C", 0.3333, 0.6667, 0.403], ["C", 0.3333, 0.1667, 0.403], ["C", 0.5, 0.5, 0.403], ["C", 0.6667, 0.8333, 0.403], ["C", 0.5, 1.0, 0.403], ["C", 0.6667, 0.3333, 0.403], ["C", 0.8333, 0.6667, 0.403], ["C", 0.8333, 0.1667, 0.403], ["Si", 1.0, 0.5, 0.3633], ["Si", 0.1667, 0.8333, 0.3633], ["Si", 0.0, 0.0, 0.3633], ["Si", 0.1667, 0.3333, 0.3633], ["Si", 0.3333, 0.6667, 0.3633], ["Si", 0.3333, 0.1667, 0.3633], ["Si", 0.5, 0.5, 0.3633], ["Si", 0.6667, 0.8333, 0.3633], ["Si", 0.5, 1.0, 0.3633], ["Si", 0.6667, 0.3333, 0.3633], ["Si", 0.8333, 0.6667, 0.3633], ["Si", 0.8333, 0.1667, 0.3633], ["C", 0.1667, 0.6667, 0.3501], ["C", 0.3333, 0.0, 0.3501], ["C", 0.1667, 0.1667, 0.3501], ["C", 0.3333, 0.5, 0.3501], ["C", 0.5, 0.8333, 0.3501], ["C", 0.5, 0.3333, 0.3501], ["C", 0.6667, 0.6667, 0.3501], ["C", 0.8333, 0.0, 0.3501], ["C", 0.6667, 0.1667, 0.3501], ["C", 0.8333, 0.5, 0.3501], ["C", 0.0, 0.8333, 0.3501], ["C", 0.0, 0.3333, 0.3501], ["H", 0.1667, 0.6667, 0.3277], ["H", 0.3333, 0.0, 0.3277], ["H", 0.1667, 0.1667, 0.3277], ["H", 0.3333, 0.5, 0.3277], ["H", 0.5, 0.8333, 0.3277], ["H", 0.5, 0.3333, 0.3277], ["H", 0.6667, 0.6667, 0.3277], ["H", 0.8333, 0.0, 0.3277], ["H", 0.6667, 0.1667, 0.3277], ["H", 0.8333, 0.5, 0.3277], ["H", 0.0, 0.8333, 0.3277], ["H", 0.0, 0.3333, 0.3277], ["Si", 0.0043, 0.4937, 0.9988], ["Si", 0.1602, 0.828, 0.9983], ["Si", 0.9969, 0.0008, 0.9974], ["Si", 0.1865, 0.3355, 0.9979], ["Si", 0.3331, 0.6718, 1.0], ["Si", 0.3336, 0.1618, 0.9996], ["Si", 0.499, 0.5027, 0.0083], ["Si", 0.6617, 0.8309, 0.0005], ["Si", 0.4984, 0.9987, 0.001], ["Si", 0.6696, 0.3356, 0.9977], ["Si", 0.8334, 0.6674, 0.9988], ["Si", 0.8266, 0.1608, 0.9988], ["C", 0.1647, 0.6641, 0.0125], ["C", 0.3306, 0.9955, 0.0127], ["C", 0.1693, 0.1642, 0.0127], ["C", 0.3347, 0.5068, 0.0143], ["C", 0.4983, 0.8339, 0.0145], ["C", 0.5009, 0.334, 0.0122], ["C", 0.6687, 0.6669, 0.0138], ["C", 0.83, 0.9976, 0.0129], ["C", 0.6641, 0.1684, 0.0125], ["C", 0.8362, 0.4997, 0.0114], ["C", 0.9975, 0.8331, 0.0123], ["C", 0.0039, 0.3271, 0.0112], ["Si", 0.1662, 0.6666, 0.0522], ["Si", 0.3316, 0.9983, 0.0523], ["Si", 0.166, 0.1652, 0.052], ["Si", 0.3323, 0.5014, 0.0538], ["Si", 0.4995, 0.8339, 0.0532], ["Si", 0.5002, 0.3329, 0.0533], ["Si", 0.668, 0.6676, 0.0537], ["Si", 0.833, 0.0001, 0.0522], ["Si", 0.6668, 0.1673, 0.0523], ["Si", 0.8346, 0.4999, 0.0518], ["Si", 0.9998, 0.8334, 0.0519], ["Si", 0.0009, 0.3311, 0.0515], ["C", 0.1667, 0.5, 0.0659], ["C", 0.3333, 0.8333, 0.0659], ["C", 0.1667, 1.0, 0.0659], ["C", 0.3333, 0.3333, 0.0659], ["C", 0.5, 0.6667, 0.0659], ["C", 0.5, 0.1667, 0.0659], ["C", 0.6667, 0.5, 0.0659], ["C", 0.8333, 0.8333, 0.0659], ["C", 0.6667, 1.0, 0.0659], ["C", 0.8333, 0.3333, 0.0659], ["C", 0.0, 0.6667, 0.0659], ["C", 0.0, 0.1667, 0.0659], ["Si", 0.1667, 0.5, 0.1056], ["Si", 0.3333, 0.8333, 0.1056], ["Si", 0.1667, 1.0, 0.1056], ["Si", 0.3333, 0.3333, 0.1056], ["Si", 0.5, 0.6667, 0.1056], ["Si", 0.5, 0.1667, 0.1056], ["Si", 0.6667, 0.5, 0.1056], ["Si", 0.8333, 0.8333, 0.1056], ["Si", 0.6667, 1.0, 0.1056], ["Si", 0.8333, 0.3333, 0.1056], ["Si", 0.0, 0.6667, 0.1056], ["Si", 0.0, 0.1667, 0.1056], ["C", 0.1667, 0.6667, 0.1188], ["C", 0.3333, 0.0, 0.1188], ["C", 0.1667, 0.1667, 0.1188], ["C", 0.3333, 0.5, 0.1188], ["C", 0.5, 0.8333, 0.1188], ["C", 0.5, 0.3333, 0.1188], ["C", 0.6667, 0.6667, 0.1188], ["C", 0.8333, 0.0, 0.1188], ["C", 0.6667, 0.1667, 0.1188], ["C", 0.8333, 0.5, 0.1188], ["C", 0.0, 0.8333, 0.1188], ["C", 0.0, 0.3333, 0.1188], ["Si", 0.1667, 0.6667, 0.1583], ["Si", 0.3333, 0.0, 0.1583], ["Si", 0.1667, 0.1667, 0.1583], ["Si", 0.3333, 0.5, 0.1583], ["Si", 0.5, 0.8333, 0.1583], ["Si", 0.5, 0.3333, 0.1583], ["Si", 0.6667, 0.6667, 0.1583], ["Si", 0.8333, 0.0, 0.1583], ["Si", 0.6667, 0.1667, 0.1583], ["Si", 0.8333, 0.5, 0.1583], ["Si", 0.0, 0.8333, 0.1583], ["Si", 0.0, 0.3333, 0.1583], ["C", 1.0, 0.5, 0.1714], ["C", 0.1667, 0.8333, 0.1714], ["C", 0.0, 0.0, 0.1714], ["C", 0.1667, 0.3333, 0.1714], ["C", 0.3333, 0.6667, 0.1714], ["C", 0.3333, 0.1667, 0.1714], ["C", 0.5, 0.5, 0.1714], ["C", 0.6667, 0.8333, 0.1714], ["C", 0.5, 1.0, 0.1714], ["C", 0.6667, 0.3333, 0.1714], ["C", 0.8333, 0.6667, 0.1714], ["C", 0.8333, 0.1667, 0.1714], ["Si", 1.0, 0.5, 0.2111], ["Si", 0.1667, 0.8333, 0.2111], ["Si", 0.0, 0.0, 0.2111], ["Si", 0.1667, 0.3333, 0.2111], ["Si", 0.3333, 0.6667, 0.2111], ["Si", 0.3333, 0.1667, 0.2111], ["Si", 0.5, 0.5, 0.2111], ["Si", 0.6667, 0.8333, 0.2111], ["Si", 0.5, 1.0, 0.2111], ["Si", 0.6667, 0.3333, 0.2111], ["Si", 0.8333, 0.6667, 0.2111], ["Si", 0.8333, 0.1667, 0.2111], ["C", 0.1667, 0.6667, 0.2243], ["C", 0.3333, 0.0, 0.2243], ["C", 0.1667, 0.1667, 0.2243], ["C", 0.3333, 0.5, 0.2243], ["C", 0.5, 0.8333, 0.2243], ["C", 0.5, 0.3333, 0.2243], ["C", 0.6667, 0.6667, 0.2243], ["C", 0.8333, 0.0, 0.2243], ["C", 0.6667, 0.1667, 0.2243], ["C", 0.8333, 0.5, 0.2243], ["C", 0.0, 0.8333, 0.2243], ["C", 0.0, 0.3333, 0.2243], ["H", 0.1667, 0.6667, 0.2468], ["H", 0.3333, 0.0, 0.2468], ["H", 0.1667, 0.1667, 0.2468], ["H", 0.3333, 0.5, 0.2468], ["H", 0.5, 0.8333, 0.2468], ["H", 0.5, 0.3333, 0.2468], ["H", 0.6667, 0.6667, 0.2468], ["H", 0.8333, 0.0, 0.2468], ["H", 0.6667, 0.1667, 0.2468], ["H", 0.8333, 0.5, 0.2468], ["H", 0.0, 0.8333, 0.2468], ["H", 0.0, 0.3333, 0.2468], ["La", 0.9379, 0.1881, 0.8701], ["Si", 0.2709, 0.0749, 0.6831], ["O", 0.6018, 0.8439, 0.7929], ["N", 0.1972, 0.8228, 0.6107], ["O", 0.7322, 0.6727, 0.7992], ["La", 0.7214, 0.0896, 0.7737], ["O", 0.4461, 0.6796, 0.8455], ["O", 0.1484, 0.8212, 0.9643], ["O", 0.9735, 0.0695, 0.9045], ["La", 0.0272, 0.8401, 0.6411], ["O", 0.665, 0.3443, 0.9631], ["O", 0.9464, 0.5764, 0.7961], ["N", 0.5289, 0.1255, 0.8707], ["Si", 0.6833, 0.5586, 0.8899], ["La", 0.886, 0.895, 0.7068], ["O", 0.8308, 0.6651, 0.6106], ["O", 0.8156, 0.0397, 0.6725], ["O", 0.8321, 0.6981, 0.6696], ["O", 0.9454, 0.3053, 0.7837], ["Si", 0.357, 0.0928, 0.8765], ["N", 0.2543, 0.9249, 0.8931], ["O", 0.9008, 0.085, 0.739], ["N", 0.3102, 0.1284, 0.6104], ["La", 0.0588, 0.547, 0.7547], ["O", 0.7964, 0.3029, 0.8427], ["O", 0.8067, 0.1549, 0.9648], ["O", 0.0104, 0.4809, 0.9647], ["O", 0.1309, 0.406, 0.6651], ["La", 0.3677, 0.8009, 0.8094], ["La", 0.5166, 0.6014, 0.7709], ["La", 0.9803, 0.8134, 0.7866], ["La", 0.6248, 0.1623, 0.9226], ["O", 0.6454, 0.531, 0.8558], ["La", 0.8015, 0.8557, 0.9311], ["O", 0.1496, 0.4018, 0.7298], ["La", 0.3487, 0.3958, 0.8614], ["N", 0.0957, 0.0273, 0.6765], ["O", 0.1751, 0.3431, 0.6078], ["La", 0.6182, 0.3187, 0.7158], ["N", 0.9986, 0.8124, 0.7372], ["La", 0.8887, 0.5436, 0.9343], ["N", 0.2613, 0.1081, 0.8486], ["La", 0.7052, 0.4422, 0.815], ["O", 0.5427, 0.5706, 0.902], ["O", 0.7016, 0.0257, 0.8488], ["La", 0.3881, 0.1332, 0.7838], ["O", 0.3795, 0.2537, 0.6851], ["La", 0.0213, 0.2587, 0.9411], ["N", 0.1852, 0.7127, 0.8433], ["La", 0.4478, 0.8785, 0.7072], ["La", 0.6899, 0.798, 0.8367], ["O", 0.9915, 0.9894, 0.6092], ["N", 0.1283, 0.2662, 0.8305], ["O", 0.8551, 0.2797, 0.9091], ["N", 0.6298, 0.8075, 0.9657], ["La", 0.1811, 0.0075, 0.9353], ["La", 0.0362, 0.1735, 0.6416], ["Si", 0.4968, 0.8328, 0.9533], ["La", 0.6639, 0.0857, 0.6411], ["O", 0.4754, 0.9983, 0.6076], ["O", 0.8564, 0.1806, 0.6099], ["La", 0.1135, 0.2537, 0.7714], ["La", 0.4735, 0.3179, 0.6367], ["O", 0.4985, 0.9809, 0.966], ["O", 0.2013, 0.7418, 0.7166], ["Si", 0.638, 0.1406, 0.8434], ["O", 0.2513, 0.5668, 0.7879], ["O", 0.4724, 0.7134, 0.7296], ["N", 0.9919, 0.0099, 0.9621], ["La", 0.8521, 0.4766, 0.6428], ["O", 0.2421, 0.8703, 0.7653], ["N", 0.5673, 0.1226, 0.8097], ["O", 0.1856, 0.4527, 0.8799], ["N", 0.8518, 0.7009, 0.8969], ["O", 0.285, 0.0156, 0.7156], ["O", 0.4326, 0.6889, 0.6681], ["Si", 0.1304, 0.107, 0.8274], ["N", 0.7318, 0.2877, 0.6746], ["La", 0.6477, 0.7164, 0.6411], ["O", 0.5181, 0.867, 0.92], ["La", 0.0629, 0.4651, 0.8268], ["O", 0.6684, 0.4194, 0.9083], ["N", 0.1461, 0.0695, 0.7929], ["La", 0.4613, 0.3948, 0.9407], ["O", 0.3446, 0.6948, 0.9652], ["O", 0.4844, 0.3781, 0.7914], ["N", 0.2487, 0.3595, 0.9639], ["O", 0.0254, 0.509, 0.6089], ["La", 0.2622, 0.5728, 0.6309], ["La", 0.3556, 0.4937, 0.7025], ["O", 0.8142, 0.6647, 0.9644], ["Si", 0.1724, 0.8606, 0.7332], ["N", 0.4802, 0.5178, 0.6136], ["La", 0.3284, 0.7208, 0.8837], ["N", 0.6501, 0.8688, 0.6111], ["O", 0.5708, 0.0941, 0.7388], ["O", 0.8477, 0.387, 0.732], ["N", 0.3453, 0.0042, 0.6589], ["O", 0.3632, 0.2171, 0.9009], ["La", 0.061, 0.8271, 0.8638], ["O", 0.965, 0.9606, 0.8364], ["La", 0.92, 0.2621, 0.7036], ["Si", 0.3288, 0.9874, 0.6229], ["O", 0.5257, 0.4748, 0.73], ["O", 0.3599, 0.1634, 0.9656], ["N", 0.6696, 0.3231, 0.6135]]}, "definitions": "The barrier for holes is the channel's valence edge less the insulator's, and that for electrons is the insulator's conduction edge less the channel's. By our own rule, the glass's valence edge passes over one filled level for every 20 anions, which in oxides usually puts it 0.2 to 0.7 eV under the highest, and with nitrogen can put it further. Its conduction edge passes over up to as many empty levels that are spread over fewer than ten atoms.", "run_times": ["r²SCAN and HSE06 on the channel's crystal (8 atoms): 8 s on 16 vCPUs (Intel Xeon).", "melt, quench and vibrations of the glass with PET-MAD, 6 runs (98 atoms): 1,778 to 2,466 s each on 4 vCPUs (AMD EPYC).", "r²SCAN relaxation of the glass in the DFT code, 6 runs (98 atoms): 191 to 949 s each on 16 vCPUs (AMD EPYC, Intel Xeon).", "levels of the glass in the DFT code, once with HSE06 and twice with dielectric-dependent PBE0, 6 runs (98 atoms): 305 to 619 s each on 16 vCPUs (AMD EPYC, Intel Xeon).", "melt and quench of the insulator on the channel with PET-MAD, 10 runs (274 atoms): 828 to 1,574 s each on 16 vCPUs (AMD EPYC).", "r²SCAN relaxation of the stack in the DFT code, 10 runs (370 atoms): 290 to 992 s each on 16 vCPUs (Intel Xeon)."]}